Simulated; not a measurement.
{"formula": "BaLa7Mg5Nb3O24", "space_group": "P1", "property": "relaxed structure and formation energy", "method": {"name": "r²SCAN", "program": "dft", "known_error": "On oxides and halides in our tests, it missed measured formation enthalpies by 0.07 eV per atom and volumes by 1% on average."}, "notes": ["The hull is built from a list of measured and predicted phases of these elements, in the same method. Most of those were relaxed by a learned potential and then loosely by DFT, which in a few left the potential's cell as it was.", "In our tests the cohesive energies of 22 transition metals missed by 0.4 eV per atom on average, and a compound carries its elements' errors in proportion.", "A label such as La1 counts that element's sites, in the structure's order.", "The relaxed crystal is itself among the listed phases, one from the Materials Project.", "In a wide-gap oxide of Ti, V, Nb, Ta, Mo or W, the gap in r²SCAN is typically 0 to 15% below the measured edge of absorption, by our tests."], "caution": "Some of these results are doubtful; see the notes after them.", "structure": {"cell": {"a": 5.646, "b": 9.766, "c": 9.802, "alpha": 80.53, "beta": 90.28, "gamma": 73.21}, "sites": [["Ba", "1a", 0.0025, -0.0006, -0.0027], ["La", "1a", 0.1539, 0.7332, 0.3842], ["La", "1a", 0.2388, 0.5088, 0.7357], ["La", "1a", 0.3831, 0.2548, 0.1098], ["La", "1a", 0.5087, 0.9807, 0.5026], ["La", "1a", 0.6344, 0.7404, 0.8472], ["La", "1a", 0.7544, 0.5111, 0.2588], ["La", "1a", 0.8674, 0.2749, 0.6103], ["Mg", "1a", 0.0638, 0.88, 0.6801], ["Mg", "1a", 0.3224, 0.3717, 0.4314], ["Mg", "1a", 0.5661, 0.8738, 0.184], ["Mg", "1a", 0.6928, 0.6265, 0.5548], ["Mg", "1a", 0.8145, 0.378, 0.9304], ["Nb", "1a", 0.1929, 0.6258, 0.0575], ["Nb", "1a", 0.4378, 0.1241, 0.804], ["Nb", "1a", 0.9441, 0.1268, 0.3094], ["O", "1a", 0.0257, 0.039, 0.506], ["O", "1a", 0.088, 0.7262, 0.8639], ["O", "1a", 0.1754, 0.248, 0.3195], ["O", "1a", 0.1652, 0.2731, 0.8732], ["O", "1a", 0.2321, 1.0025, 0.7757], ["O", "1a", 0.2196, -0.0212, 0.2523], ["O", "1a", 0.3526, 0.2205, 0.6086], ["O", "1a", 0.309, 0.5171, 0.2475], ["O", "1a", 0.4085, 0.7763, 0.6286], ["O", "1a", 0.4277, 0.7397, 0.0703], ["O", "1a", 0.4562, 0.4798, 0.9757], ["O", "1a", 0.4592, 0.4993, 0.5378], ["O", "1a", 0.5114, 0.0314, 0.0046], ["O", "1a", 0.5819, 0.7273, 0.3562], ["O", "1a", 0.6568, 0.2514, 0.8225], ["O", "1a", 0.6799, 0.2789, 0.3823], ["O", "1a", 0.7169, 0.9762, 0.7409], ["O", "1a", 0.7119, 1.0118, 0.2866], ["O", "1a", 0.8343, 0.2365, 0.1179], ["O", "1a", 0.7992, 0.5249, 0.7561], ["O", "1a", 0.9156, 0.7586, 0.5751], ["O", "1a", 0.9255, 0.7557, 0.143], ["O", "1a", 0.9751, 0.4771, 0.4794], ["O", "1a", 0.9764, 0.4982, 0.0427]], "relaxed_in": "r²SCAN", "before_relaxation": {"source": "a calculated one from the Materials Project", "space_group": "P1", "cell": {"a": 5.718, "b": 9.874, "c": 9.911, "alpha": 80.28, "beta": 89.96, "gamma": 73.23}, "sites": [["Ba", "1a", 0, 0, 0], ["La", "1a", 0.1399, 0.7395, 0.3809], ["La", "1a", 0.2455, 0.5022, 0.7386], ["La", "1a", 0.3715, 0.2546, 0.1095], ["La", "1a", 0.5157, 0.9699, 0.4952], ["La", "1a", 0.635, 0.7412, 0.8452], ["La", "1a", 0.7522, 0.5176, 0.2585], ["La", "1a", 0.8621, 0.2805, 0.6076], ["Mg", "1a", 0.0654, 0.879, 0.6801], ["Mg", "1a", 0.3185, 0.3748, 0.4314], ["Mg", "1a", 0.5674, 0.8761, 0.1817], ["Mg", "1a", 0.691, 0.6265, 0.5563], ["Mg", "1a", 0.8142, 0.3764, 0.931], ["Nb", "1a", 0.1952, 0.623, 0.0569], ["Nb", "1a", 0.4356, 0.1231, 0.8026], ["Nb", "1a", 0.9466, 0.1287, 0.3108], ["O", "1a", 0.0587, 0.0319, 0.504], ["O", "1a", 0.0756, 0.7211, 0.863], ["O", "1a", 0.1475, 0.2665, 0.3158], ["O", "1a", 0.1686, 0.2717, 0.8838], ["O", "1a", 0.2364, 0.9963, 0.7827], ["O", "1a", 0.2448, 0.0026, 0.2426], ["O", "1a", 0.3172, 0.2311, 0.6146], ["O", "1a", 0.3261, 0.52, 0.2488], ["O", "1a", 0.4117, 0.7706, 0.6365], ["O", "1a", 0.415, 0.7473, 0.0648], ["O", "1a", 0.458, 0.4822, 0.9717], ["O", "1a", 0.4748, 0.4905, 0.5421], ["O", "1a", 0.5203, 0.0353, 0.0056], ["O", "1a", 0.5547, 0.7363, 0.3591], ["O", "1a", 0.6564, 0.2566, 0.8134], ["O", "1a", 0.6665, 0.2583, 0.394], ["O", "1a", 0.7169, 0.9789, 0.7371], ["O", "1a", 0.7664, 0.9806, 0.2953], ["O", "1a", 0.8078, 0.234, 0.1194], ["O", "1a", 0.8135, 0.5242, 0.7573], ["O", "1a", 0.906, 0.7653, 0.57], ["O", "1a", 0.9134, 0.7457, 0.1434], ["O", "1a", 0.9709, 0.4907, 0.4696], ["O", "1a", 0.9868, 0.486, 0.0535]]}}, "values": {"formation_energy_eV_per_atom": -3.378, "energy_above_hull_meV_per_atom": 14, "cohesive_energy_eV_per_atom": 6.52, "band_gap_eV": 3.64, "density_g_per_cm3": 6.17, "volume_Å3_per_atom": 12.74, "magnetic_order": "none", "dimensions_of_bonding": 3, "is_polar": true, "nearest_neighbours_Å": {"Nb–O": 1.93, "Mg–O": 2.01, "La–O": 2.31, "Ba–O": 2.53}, "neighbours": {"Ba": "11 O at 2.53 to 3.13 Å [1 more O at 3.29 Å]", "La1 and La2": "9 O at 2.31 to 3.12 Å [more O from 3.16 Å]", "La3": "12 O at 2.37 to 3.22 Å [distorted LaO₁₂ cuboctahedron]", "La4 and La6": "11 O at 2.38 to 3.21 Å [1 more O at 3.34 to 3.36 Å]", "La5": "10 O (5 at 2.36 to 2.54 and 5 at 2.87 to 3.13 Å) [2 more O at 3.35 to 3.37 Å]", "La7": "10 O at 2.40 to 3.10 Å [2 more O at 3.33 to 3.35 Å]", "Mg1, Mg2, Mg4 and Mg5": "6 O at 2.03 to 2.12 Å [MgO₆ octahedron, angles 84 to 95°]", "Mg3": "6 O at 2.01 to 2.15 Å [MgO₆ octahedron, angles 84 to 96°]", "Nb1, Nb2 and Nb3": "6 O at 1.93 to 2.02 Å [NbO₆ octahedron, angles 85 to 95°]", "O1 and O11": "1 Nb at 1.97 to 2.01 Å, 1 Mg at 2.07 Å and 3 La (2 at 2.51 to 2.62 and 1 at 3.08 to 3.13 Å)", "O2 and O4": "1 Nb at 1.99 to 2.00 Å, 1 Mg at 2.08 to 2.12 Å, 3 La (2 at 2.53 to 2.61 and 1 at 3.07 to 3.13 Å) and 1 Ba at 3.08 to 3.13 Å", "O3, O18 and O24": "1 Nb at 1.99 to 2.01 Å, 1 Mg at 2.09 to 2.14 Å and 3 La (1 at 2.37 to 2.47 and 2 at 2.77 to 3.12 Å)", "O5": "1 Nb at 1.93 Å, 1 Mg at 2.06 Å, 1 Ba at 2.53 Å and 3 La (1 at 2.87, 1 at 3.05 and 1 at 3.11 Å)", "O6 and O22": "1 Nb at 1.95 to 1.96 Å, 1 Mg at 2.10 Å, 2 La at 2.63 to 2.95 Å and 1 Ba at 2.72 to 2.73 Å", "O7 and O8": "1 Nb at 1.98 to 1.99 Å, 1 Mg at 2.06 to 2.09 Å and 4 La (2 at 2.50 to 2.64 and 2 at 3.01 to 3.16 Å)", "O9 and O23": "2 Mg at 2.03 to 2.06 Å (160° apart) and 4 La (2 at 2.38 to 2.42 and 2 at 2.94 to 3.06 Å)", "O10 and O15": "1 Nb at 1.98 to 2.02 Å, 1 Mg at 2.12 to 2.15 Å, 2 La (1 at 2.41 to 2.48 and 1 at 2.83 to 2.91 Å) and 1 Ba at 2.93 Å", "O12 and O21": "2 Mg at 2.03 to 2.08 Å (151 to 154° apart) and 3 La (1 at 2.31 and 2 at 2.65 to 2.81 Å)", "O13": "1 Nb at 2.01 Å, 1 Mg at 2.09 Å, 1 La at 2.49 Å and 2 Ba at 2.70 and 2.98 Å", "O14 and O20": "2 Mg at 2.01 to 2.06 Å (156° apart) and 3 La (2 at 2.36 to 2.45 and 1 at 2.96 to 2.99 Å)", "O16": "1 Nb at 2.01 Å, 1 Mg at 2.05 Å and 2 La at 2.46 and 2.54 Å", "O17": "1 Nb at 1.99 Å, 1 Mg at 2.05 Å, 2 La at 2.54 and 2.60 Å and 1 Ba at 3.05 Å", "O19": "1 Nb at 2.00 Å, 1 Mg at 2.09 Å, 3 La (1 at 2.50, 1 at 3.14 and 1 at 3.15 Å) and 1 Ba at 2.70 Å"}, "shortest_distances_of_other_pairs_Å": {"La–Mg": 3.23, "La–Nb": 3.42, "Ba–Nb": 3.44, "Ba–Mg": 3.45, "La–La": 3.71, "Mg–Nb": 3.93, "Ba–La": 3.95, "Mg–Mg": 3.95}, "lowest_mixture_of_other_formulas": [{"formula": "La3NbO7", "space_group": "Pnma", "share_of_atoms": 0.642, "formation_energy_eV_per_atom": -3.578, "structure_is_from": "the Materials Project"}, {"formula": "MgO", "space_group": "Fm-3m", "share_of_atoms": 0.233, "formation_energy_eV_per_atom": -2.973, "structure_is_from": "the Materials Project"}, {"formula": "Ba3MgNb2O9", "space_group": "P-3m1", "share_of_atoms": 0.125, "formation_energy_eV_per_atom": -3.215, "structure_is_from": "the Materials Project"}], "energy_above_that_mixture_meV_per_atom": 14}, "notes_on_the_results": {"notes": ["DFT reaches this structure both by itself and after a learned potential has taken the relaxation's first steps. No distortion of lower symmetry was looked for, except any that an order of spins or orbitals brings, so the crystal may be unstable against one.", "The formation energy is relative to bcc Ba, double hcp La, hcp Mg, bcc Nb and O₂ molecules.", "Another structure of this formula, one from the Materials Project in space group Cm, lies 5 meV per atom above the crystal, which counts as a tie, and has nearly the same volume.", "No moments survive from a start with parallel spins.", "Whether the band gap is direct is left open, since the calculated cell is nearly 4 copies of a smaller one, whose bands it folds together."]}, "run_times": {"relaxation_and_ground_state": ["The learned potential PET-MAD, first guess at the structure, which DFT may not use (40 atoms): 23 s on 4 vCPUs (AMD EPYC).", "r²SCAN single point, 3 runs (40 atoms): from 55 s to 1.9 min (both of those: 16 k-points, spin-polarised) on 16 vCPUs, summing to 3.9 min.", "r²SCAN relaxation, 2 runs (40 atoms): 53 s (12 k-points, 7 steps) and 2.0 min (16 k-points, 8 steps) on 16 vCPUs (AMD EPYC).", "r²SCAN single point with band energies, 3 runs (40 atoms, 16 k-points): from 23 s (bands at 15 k-points) to 2.6 min (bands at 107 k-points) on 16 vCPUs (AMD EPYC), summing to 3.5 min.", "Together these used 2.8 vCPU-hours."]}}